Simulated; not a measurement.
{"formula": "Mn3Si3O10", "space_group": "C2/c", "property": "magnetic ordering temperature, exchange couplings and magnons", "method": {"name": "r²SCAN+U (U = 1.7 eV on Mn) fit to collinear orders' energies, with a classical Monte Carlo", "program": "The DFT code and UppASD 6.0.2", "known_error": "On oxides and fluorides with a U it was mostly too low, and came within a quarter of the measured ordering temperature for 7 of 9 in our first test but only 1 of 11 in a second, where it gave 0.1 to 2 times the measured one, and it was far too high for a ferromagnetic iodide."}, "notes": ["These values belong to the calculated collinear order, which may well not be the real one, and another order would have others.", "The couplings are from the energies of collinear orders, with the relaxed crystal held. 23 runs were made, in cells of up to 64 atoms. The k-meshes have 16 to 30 points.", "The model leaves out anisotropy, which can hold a collinear order against a small gain.", "The Curie–Weiss temperature is much rougher than an ordering temperature, and can have the wrong sign where couplings compete.", "A coupling's neighbours are the number of such pairs that an atom of its first site has, on average.", "With a U the couplings and magnons may still be too strong. Classical spins order too low, which can hide that in the temperature.", "An element's sites are numbered as they come in the structure.", "The remaining notes are on the crystal's structure and ground state.", "In our tests on oxides of divalent Mn or Ni, the gap in r²SCAN with a U was mostly too narrow, by up to 1.8 eV.", "r²SCAN+U can choose the wrong magnetic order, or give one to a crystal that really has none."], "caution": "Some of these results are doubtful; see the notes after them.", "values": {"neel_temperature_K": null, "mean_field_temperature_K": null, "curie_weiss_temperature_K": 2.9, "model_keeps_the_order": false, "magnon_bandwidth_meV": null, "mean_spins_with_what_they_induce_μB": {"Mn1": 5.0, "Mn2": 4.0}, "chief_couplings": [{"pair": "Mn1–Mn2", "distance_Å": 3.15, "neighbours": 2, "spins": "half opposed", "J_meV": 0.95}, {"pair": "Mn1–Mn2", "distance_Å": 3.52, "neighbours": 2, "spins": "half opposed", "J_meV": 0.22}, {"pair": "Mn1–Mn2", "distance_Å": 3.73, "neighbours": 2, "spins": "half opposed", "J_meV": 2.4}, {"pair": "Mn1–Mn2", "distance_Å": 5.7, "neighbours": 2, "spins": "half opposed", "J_meV": 0.51}, {"pair": "Mn2–Mn2", "distance_Å": 3.86, "neighbours": 2, "spins": "opposed", "J_meV": -5.59}, {"pair": "Mn2–Mn2", "distance_Å": 4.73, "neighbours": 1, "spins": "opposed", "J_meV": -0.39}, {"pair": "Mn2–Mn2", "distance_Å": 5.35, "neighbours": 1, "spins": "opposed", "J_meV": 0.73}, {"pair": "Mn2–Mn2", "distance_Å": 5.46, "neighbours": 2, "spins": "parallel", "J_meV": 0.33}, {"pair": "Mn2–Mn2", "distance_Å": 5.72, "neighbours": 2, "spins": "parallel", "J_meV": 0.74}, {"pair": "Mn2–Mn2", "distance_Å": 6.81, "neighbours": 2, "spins": "opposed", "J_meV": 0.44}, {"pair": "Mn1–Mn1", "distance_Å": 5.59, "neighbours": 4, "spins": "opposed", "J_meV": -0.32}]}, "structure": {"cell": {"a": 15.333, "b": 4.897, "c": 10.041, "beta": 93.13}, "sites": [["Mn", "4c", 0.25, 0.25, 0], ["Mn", "8f", 0.1543, 0.2196, 0.2697], ["Si", "4e", 0, 0.8058, 0.25], ["Si", "8f", 0.1424, 0.3026, 0.585], ["O", "8f", 0.0499, 0.3934, 0.6458], ["O", "8f", 0.0734, 0.0175, 0.8325], ["O", "8f", 0.1572, 0.0236, 0.1038], ["O", "8f", 0.159, 0.4104, 0.4358], ["O", "8f", 0.2161, 0.484, 0.6752]], "relaxed_in": "r²SCAN+U (U = 1.7 eV on Mn)", "starting_structure": "a calculated one from the Materials Project"}, "ground_state": {"method": "r²SCAN+U", "program": "dft", "energy_above_hull_meV_per_atom": 71, "magnetic_order": "antiferromagnetic", "kind_of_order_is_decided_in_this_method": false}, "notes_on_the_results": {"notes": ["They are fitted to E = −Σ J e·e over pairs of unit vectors, so a positive J favours parallel spins. There are 16 couplings, out to 7.0 Å, which take in those of longer bonds. Of the couplings, 5 are too small to tell from none, and taken as none. The fit has no separate term for one bond within that reach, at 5.95 Å, so its coupling is either missing or taken in by others. The fit misses the energies by 0.07 meV per spin, where those energies span 10 meV per spin.", "All of one atom's couplings add up to: Mn1 +1.29, Mn2 +12.1 meV. In such a sum each counts as positive where it favours this order. In the model, parallel spins lie 4.4 meV per spin above this order, with the structure held.", "Cooled in UppASD, the model ends in a spiral or canted state, 0.75 meV per spin below this order. That gain is 15.0% of the cooled state's energy. In that state the Mn1–Mn2 pairs at 3.73 Å that are opposed in this order have a mean cosine of +0.56, and the Mn2–Mn2 pairs at 6.81 Å that are opposed in this order have a mean cosine of +0.72.", "In a classical Monte Carlo (UppASD) the cooled state orders at 19 K, against 51 K in mean field. Since that state isn't the collinear order that was calculated, neither of its temperatures is given as a value. In one direction its order has next to no stiffness, since its layers or chains are hardly coupled or since couplings cancel, and a lone layer or chain of such spins never quite orders. So the Monte Carlo's figure is only an estimate: the temperature at which the order spreads across the finite sample that was simulated, or across one of its layers. Whether and where the real crystal orders would depend on its anisotropy and on quantum fluctuations, which are left out.", "With the same couplings, quantum spins that all had one S would have mean-field and Curie–Weiss temperatures (S + 1)/S times as large as these classical ones. But the model's moments differ in size, and if the real spins do too, no such factor holds.", "The remaining notes are on the crystal's structure and ground state.", "The magnetic order is undecided, since the lowest states are too close to rank with confidence.", "The gap depends on the order: in r²SCAN+U and on the same k-points, another state, with a net moment of 5.0 μB per formula unit, has a gap that is 0.06 eV narrower."]}, "run_times": {"this_property": ["r²SCAN+U single point, 23 runs (spin-polarised): from 9 s (32 atoms, 30 k-points) to 38 s (64 atoms, 18 k-points) on 16 vCPUs, summing to 9.1 min.", "UppASD, classical Heisenberg Monte Carlo temperature scan with the model's ground state (6 spins and 40 couplings per cell, supercells of some thousands of spins): 45 s on 16 vCPUs (AMD EPYC).", "Together these used 2.6 vCPU-hours."]}}